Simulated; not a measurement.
{"formula": "Fe11Si5", "space_group": "Pm-3m", "property": "core-level shift in X-ray photoemission", "of": {"line": "Fe 2p", "reference": "LaFePO, in space group 129"}, "method": {"name": "r²SCAN without spin–orbit coupling, with a core electron lifted to the Fermi level on one atom in a supercell of 32 atoms, and the valence electrons relaxed (ΔSCF). Our own script subtracts the reference crystal's result", "program": "VASP 6.6.1", "known_error": "Our only tests on magnets were ten lines of Fe, Co, Ni, NiO, Co₃Sn₂S₂, CuBi₂O₄ and VN (to which r²SCAN gives moments), of which divalent Cu's lay 1.5 eV below the measured one, and the others from 0.7 below to 0.4 above, while in ionic oxides without moments most lines were about 1 eV too high."}, "notes": ["The sites of Fe are numbered as the structure lists them, and a value without a site is the mean over its atoms.", "A positive shift is a higher binding energy than the reference's. The initial-state part is from the level's depth in the ground state, and the screening part is positive where the hole is screened less well than in the reference. Satellites, vibrations and surfaces are left out.", "The level's depth is from the crystal's own cell, and the screening part from two runs of the supercell with the same settings, with the hole and without. There the hole's atom is a species of its own, and the others may have softer PAW files.", "The reference was calculated at its structure as relaxed in r²SCAN.", "The remaining notes are on the crystal's structure and ground state.", "r²SCAN puts the magnetic metals Cr, Fe and Co too low in energy beside many of their compounds, so one that has been made can seem unstable, most of all where that element is among its competing phases.", "r²SCAN can give a metal moments that are too large, or that the real one lacks, and can choose the wrong order."], "caution": "The crystal's structure or ground state is in some doubt; see the notes after the results.", "values": {"binding_energy_from_the_fermi_level_eV": 707.05, "binding_energy_shift_eV": 0.25, "initial_state_part_eV": 0.07, "screening_part_eV": 0.18, "binding_energy_from_the_fermi_level_by_site_eV": {"Fe1": 707.78, "Fe2": 706.78}, "binding_energy_shift_by_site_eV": {"Fe1": 0.98, "Fe2": -0.02}, "initial_state_part_by_site_eV": {"Fe1": 0.42, "Fe2": -0.07}, "screening_part_by_site_eV": {"Fe1": 0.55, "Fe2": 0.05}, "counted_from": "the Fermi level", "reference_counted_from": "the Fermi level"}, "structure": {"cell": {"a": 5.536}, "sites": [["Fe", "3c", 0, 0.5, 0.5], ["Fe", "8g", 0.2471, 0.2471, 0.2471], ["Si", "1a", 0, 0, 0], ["Si", "1b", 0.5, 0.5, 0.5], ["Si", "3d", 0.5, 0, 0]], "relaxed_in": "r²SCAN", "starting_structure": "a calculated one from the Materials Project"}, "ground_state": {"method": "r²SCAN", "program": "our DFT code", "energy_above_hull_meV_per_atom": 64, "magnetic_order": "ferromagnetic", "kind_of_order_is_decided_in_this_method": false}, "notes_on_the_results": {"notes": ["The spins were started in the crystal's ferromagnetic order. The reference, LaFePO, is calculated with no moments allowed, so any shift includes what the moments themselves do. The calculated moment on Fe, if it is real, would split the line into a multiplet. That is left out, since the level is averaged over both spins, so a spectrum's tallest peak may lie elsewhere. The hole changes its atom's valence moment from 2.8 to 2.1 μB at Fe1. A real line then has satellites, and this is the energy of its best screened part.", "The remaining notes are on the crystal's structure and ground state.", "The magnetic order is undecided, since the lowest states are too close to rank with confidence."]}, "run_times": {"this_property": ["VASP, r²SCAN ground state with its core levels, 2 runs: 5.4 min (16 atoms, 9×9×9 k-mesh, spin-polarised) and 13 min (8 atoms, 648 k-points) on 16 vCPUs.", "VASP, r²SCAN ΔSCF core-level binding energy from a ground state and a core-hole run, 3 runs: from 12 min (32 atoms, 4×4×4 k-mesh, spin-polarised) to 51 min (64 atoms, 3×3×3 k-mesh) on 16 vCPUs, summing to 78 min.", "Together these used 26 vCPU-hours.", "Its runs, timed or not, include those on its reference."]}}